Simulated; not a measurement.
{"formula": "KMnHP3O10", "space_group": "C2/c", "property": "refractive index and optical absorption", "method": {"name": "r²SCAN+U by independent particles, moved to HSE06's gap, without excitons, local fields, phonons or spin–orbit coupling", "program": "dft", "known_error": "We have no test on magnets, and in our tests on 54 other crystals with direct gaps over 1.2 eV, it missed the refractive index measured below the gap by 3% on average."}, "notes": ["The onsets share the error of HSE06's gap. In our tests on 44 magnetic insulators of 3d metals, HSE06 missed the measured gap, mostly an edge of absorption, by 0.7 eV on average, and was usually too wide.", "The remaining notes are on the crystal's structure and ground state.", "In our tests on oxides, the gap in r²SCAN with a U missed measured ones by 0.5 eV on average, and was about as often too wide as too narrow.", "r²SCAN+U can choose the wrong magnetic order, or give one to a crystal that really has none."], "caution": "Some of these results are doubtful; see the notes after them.", "structure": {"cell": {"a": 12.197, "b": 8.177, "c": 9.253, "beta": 109.55}, "sites": [["K", "4e", 0, 0.0503, 0.25], ["Mn", "4c", 0.25, 0.25, 0], ["H", "4d", 0.25, 0.25, 0.5], ["P", "4e", 0, 0.6289, 0.25], ["P", "8f", 0.2078, 0.431, 0.294], ["O", "8f", 0.0654, 0.278, 0.8911], ["O", "8f", 0.0842, 0.4908, 0.6999], ["O", "8f", 0.18, 0.2859, 0.3788], ["O", "8f", 0.2161, 0.0599, 0.1], ["O", "8f", 0.2367, 0.1127, 0.8242]], "relaxed_in": "r²SCAN+U (U = 1.7 eV on Mn)", "starting_structure": "a calculated one from the Materials Project"}, "values": {"refractive_index_at_long_wavelengths": 1.6, "electronic_permittivity": 2.56, "refractive_index_at_589_nm": 1.63, "refractive_index_at_589_nm_by_polarisation": {"nearly perpendicular to the bc plane": 1.55, "along b": 1.66, "at 6° from c": 1.69}, "birefringence_at_long_wavelengths": 0.108, "birefringence_at_589_nm": 0.141, "abbe_number": null, "onset_of_direct_absorption_at_1_per_μm_eV": 3.02, "onset_above_band_gap_eV": 0.38, "onset_of_direct_absorption_at_10_per_μm_eV": 5.21, "direct_absorption_at_589_nm_per_μm": 0, "efficiency_of_an_ideal_solar_cell_0.5_μm_thick_by_direct_absorption_percent": 4.2}, "ground_state": {"method": "r²SCAN+U", "program": "dft", "energy_above_hull_meV_per_atom": 0, "magnetic_order": "antiferromagnetic"}, "notes_on_the_results": {"notes": ["Every transition is moved up by 1.63 eV, which makes the least direct gap 2.63 eV, as in HSE06. That is also its band gap.", "The transition across r²SCAN+U's least direct gap is forbidden or nearly so: its Kane energy 2|p|²/m is under 0.01 eV. No transition at that point up to 3.0 eV higher has a mean Kane energy of 1 eV.", "Direct absorption that is under 1 per μm, but can still matter in a thick piece, begins at the least direct gap of 2.63 eV.", "Some polarisation reaches 1 per μm at 3.00 eV, and at 5.47 eV all of them do, a spread of 2.47 eV. The first polarisation lies along b and the last perpendicular to the bc plane, 90° apart.", "Up to 10 eV, the mean ε₂, smoothed, has peaks of 0.51 at 3.5 eV, 0.55 at 4.9 eV, 0.67 at 6.6 eV and 0.90 at 8.2 eV.", "The mean index rises by 0.0329 from 656 to 486 nm, for an Abbe number of 19.2, which doesn't count, since the crystal absorbs at or near those wavelengths.", "Sunlight (AM1.5G) offers 4.7 mA/cm² above the band gap of 2.63 eV, of which a film 500 nm thick on a mirror, with no reflection at its front, absorbs 2.0. With only the radiative loss of a perfect absorber with that gap, a film's efficiency would be 4.2%. That is as uncertain as the absorption near the edge.", "The shift exceeds the gap that it corrects, so the strength of the absorption near the edge is uncertain. Where that absorption is strong, the index is uncertain too, even at long wavelengths. In a magnet one shift for all transitions is crude, and those within an ion's own shell, which colour many such crystals, are missing."]}, "run_times": {"this_property": ["HSE06 single point with band energies (64 atoms, 12 k-points, bands at 6 k-points, spin-polarised): 1.9 min on 32 vCPUs (AMD EPYC).", "r²SCAN+U single point with independent-particle optics, 2 runs (64 atoms, 48 k-points, spin-polarised): 1.8 min (1 k-point for the optics, 101 empty bands) and 1.7 h (207 empty bands) on 16 vCPUs (AMD EPYC).", "Together these used 29 vCPU-hours."]}}